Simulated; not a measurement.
{"formula": "NiCuAu", "space_group": "C2/m", "property": "Mössbauer parameters", "of": {"nucleus": "197Au"}, "method": {"name": "r²SCAN", "program": "dft", "known_error": "Those of linear gold(I) were 11 to 38% too small, and those of square-planar gold(III) up to 1.9 mm/s off, most of all where the measured one is near zero. These runs use the DFT code's usual PAW data, as the ground state did."}, "notes": ["The hyperfine field rests on the calculated magnetic order, leaves out its orbital and dipolar parts, which can be as large, and isn't given as a value. It has hardly been tested at this nucleus, and may be several times off.", "Spin–orbit coupling is left out, which can move the gradients at and beside Au. In our tests it moved some heavy elements' by next to nothing, and Bi's in Bi₂Se₃ by over half.", "The gradients are those of the magnetic state, whose order, uneven filling of the orbitals or slight distortion can give a site a gradient or an asymmetry that the structure's symmetry forbids.", "The remaining notes are on the crystal's structure and ground state.", "r²SCAN can give a metal moments that are too large, or that the real one lacks, and can choose the wrong order."], "structure": {"cell": {"a": 8.67, "b": 3.482, "c": 5.513, "beta": 108.14}, "sites": [["Ni", "4i", 0.1771, 0, 0.081], ["Cu", "4i", 0.1778, 0, 0.5915], ["Au", "4i", 0.5006, 0, 0.2493]], "relaxed_in": "r²SCAN", "starting_structure": "a calculated one from the Alexandria database"}, "values": {"sites": {"Au": {"isomer_shift_mm_per_s": null, "quadrupole_splitting_mm_per_s": 0.93, "Vzz_1e21_V_per_m2": 8.74, "asymmetry": 0.12, "Vzz_axis": "along b", "contact_hyperfine_field_T": null}}}, "ground_state": {"method": "r²SCAN", "program": "dft", "energy_above_hull_meV_per_atom": 89, "magnetic_order": "antiferromagnetic"}, "notes_on_the_results": {"notes": ["The parameters are for atoms at rest. Velocities are for the γ ray of 77.3 keV. The splitting has the sign of eQVzz, for the ground level's tabulated quadrupole moment Q of +547 mb (Stone, IAEA, INDC(NDS)-0833, 2021).", "At Au the isomer shift comes out as +2.22 mm/s.", "At Au the calculation gives a contact hyperfine field of size 29.4 T.", "By Löwdin's projections in the DFT code, Au's d orbitals hold 9.72 electrons, and dxy + dx²−y² − (dxz + dyz)/2 − dz² is −0.02, with z along the axis of Vzz. These counts move charge from anions to cations, so they compare only between sites with like neighbours, and to about 0.03 electron. A positive imbalance makes Vzz more positive, but uneven p orbitals, which aren't counted, often outweigh it.", "The isomer shift is against a source in Pt, from the density at the nucleus by a straight line that is fitted to the measured shifts of 12 sites. It misses those by nearly a fifth of their range, so the shift isn't given as a value."]}, "run_times": {"this_property": ["r²SCAN single point with electric field gradients (12 atoms, 1,152 k-points, spin-polarised): 2.6 min on 16 vCPUs (Intel Xeon).", "r²SCAN single point with electric field gradients on a coarser k-mesh as a check (12 atoms, 576 k-points, spin-polarised): 64 s on 16 vCPUs (Intel Xeon).", "r²SCAN single point (12 atoms, 720 k-points, spin-polarised): 2.0 min on 16 vCPUs (Intel Xeon).", "Together these used 90 vCPU-minutes."]}}